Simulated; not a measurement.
{"formula": "Ca2N", "space_group": "R-3m", "property": "relaxed structure and ground state", "method": {"name": "vdW-DF-cx", "program": "VASP 6.6.1", "in_general": "The crystal is relaxed with density functional theory in VASP, a plane-wave PAW code, using vdW-DF-cx, a nonlocal van der Waals functional, with spin. DFT starts from a learned potential's guess (PET-MAD or PET-OMat) where that lies near the starting structure, and from the starting structure too where the guess goes far. A few collinear magnetic orders are tried wherever a moment survives, and the relaxation keeps the starting symmetry unless such an order lowers it. All this is at 0 K, for perfectly ordered crystals, without zero-point energy, spin–orbit coupling or a Hubbard U. VASP gives the energies, forces and stresses, and our own optimiser moves the atoms and the cell, with the stress corrected for the finite cutoff."}, "structure": {"cell": {"a": 3.563, "c": 19.008}, "sites": [["Ca", "6c", 0, 0, 0.2676], ["N", "3a", 0, 0, 0]], "relaxed_in": "vdW-DF-cx", "starting_structure": "a measured one from the Crystallography Open Database", "before_relaxation": {"space_group": "R-3m", "cell": {"a": 3.627, "c": 18.972}, "sites": [["Ca", "6c", 0, 0, 0.2663], ["N", "3a", 0, 0, 0]]}}, "values": {"volume_Å3_per_atom": 23.22, "density_g_per_cm3": 2.24, "formation_energy_eV_per_atom": -0.891, "band_gap_eV": 0.0, "magnetic_order": "none"}, "measured": ["Measured at 298 K: a = 3.627 Å and c = 18.972 Å (Baker et al., Acta Crystallographica E, 2001; COD 2200084). The relaxed volume is 3.3% smaller. In the measured cell, the relaxed fractional coordinates put every atom within 0.03 Å of its measured place."], "notes_on_the_results": {"notes": ["Relaxed Ca₂N: space group R-3m, 3 atoms in the primitive cell, 23.22 Å³ per atom, 2.24 g/cm³", "Neighbours: Ca has 3 N at 2.41 Å [CaN₃, with angles of 96°]. N has 6 Ca at 2.41 Å [NCa₆ octahedron, angles 84 to 96°]. The shortest Ca–Ca distance is 3.24 Å.", "The strongest bonds, judged by their lengths, form layers, and the shortest contact between those is Ca–Ca at 4.36 Å.", "Formation energy: −0.891 eV per atom, from fcc Ca (space group Fm-3m) and N₂ molecules.", "Magnetism: no moments survive from a start with parallel spins. The first, coarse run had moments, which died in the relaxation.", "Band gap (vdW-DF-cx): none, so it is a metal. The density of states at the Fermi level, averaged over about 0.1 eV, is 0.30 per eV per atom."]}, "run_times": {"this_calculation": ["VASP, vdW-DF-cx single point (3 atoms, 64 k-points, spin-polarised, light settings): 19 s on 16 vCPUs (Intel Xeon).", "The learned potential PET-OMat, finite-difference Hessian to precondition DFT's relaxation, 2 runs (3 atoms): 9 to 10 s each on 4 vCPUs (AMD EPYC).", "VASP, vdW-DF-cx relaxation, 2 runs (3 atoms): 2.4 min (1,728 k-points, 3 steps) and 3.1 min (256 k-points, spin-polarised, 5 steps) on 16 vCPUs (AMD EPYC).", "VASP, vdW-DF-cx single point with band energies (3 atoms, 722 k-points, bands at 180 k-points): 32 s on 16 vCPUs (AMD EPYC).", "Together these used 1.7 vCPU-hours."]}}